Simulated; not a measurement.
{"conductor": "NiSi2 (fluorite)", "boundary": "Σ3 (112)[1-10] symmetric tilt boundary", "disorientation_deg": 60.0, "series": ["The resistance of grain boundaries in NiSi2 (fluorite): symmetric tilt about [1-10]", "The resistance of grain boundaries in NiSi2 (fluorite): symmetric tilt about [-111]", "The resistance of grain boundaries in NiSi2 (fluorite): the misorientation of the (111) twin, on other planes through [1-10]", "The resistance of the Σ3 (112)[1-10] symmetric tilt boundary in cubic conductors"], "method": "Landauer transmission at zero bias between two semi-infinite perfect crystals, from plane-wave PAW DFT in our DFT code, in r²SCAN, PBEsol and LAK (the meta-GGA of Lebeda, Aschebrock and Kümmel), all on one structure. The junction's potential comes from a slab of 135 atoms, with about 15 Å or more of each crystal, k-points that span 38 Å or more, a Gaussian smearing of 0.1 eV and no search for lower electronic states. The program then solved that slab again with Fermi–Dirac occupations at 300 K, on k-points that it chose for an error of 1% in the resistance (85 inequivalent ones in r²SCAN, where the table of runs counts the first run's). Each crystal's potential comes from a bulk run of its own. The plane waves fade out smoothly around 480 eV in r²SCAN, 360 eV in PBEsol and 570 eV in LAK. The conductance per area, G, is averaged over the electrons' energies at 300 K, with the atoms at rest, and is summed over 629 inequivalent k-points in r²SCAN, which the program refined. With G₁ and G₂ the perfect crystals' ballistic conductances, the specific resistance is 1/G − (1/G₁ + 1/G₂)/2, a formula that takes the arriving electrons' directions to be randomised. 1 fΩ m² is 10⁻¹⁵ Ω m².", "structure_found_by": "The clean boundary is flat, ordered and at 0 K. 674 trials on interatomic potentials, ranked by the learned potential PET-MAD, proposed its forms, at the crystal's own composition. r²SCAN relaxed the best in a periodic bicrystal, whose boundaries are about 12 Å apart, and this is the lowest that ended soundly, or the simplest that ties with it. It was then set between two perfect crystals at r²SCAN's lattice, which were held at the offset of that bicrystal's grains, and r²SCAN relaxed the 19 Å between them again, in a slab with about 7 Å or more of each.", "tests": "On 15 ordered grain boundaries in 11 conductors, 25 Å of each crystal in the slab changed the resistance by at most 0.5%. Relaxing a region about 10 Å thicker around each of those boundaries changed its resistance by at most 2%. As a second code, SIESTA with TBtrans repeated 200 of our smaller ordered boundaries in PBEsol, on the same structures and by the same formula. Of those, 95 had a guest, and 183 were drawn at random. It gave no result on 2 more. Our DFT code's whole resistance differed from SIESTA's by a median 1.3%, and by at most 20%.", "lab_check": "We found no usable measurement of the resistance of a boundary or fault in such a compound. On elemental metals' clean boundaries this method missed its lab check, as in earlier studies, since real polycrystals resisted up to several times as much.", "results": {"r²SCAN": {"specific_resistance_fOhm_m2": 2.03, "conductance_per_fOhm_m2": 0.2615, "perfect_crystal's_ballistic_conductance_per_fOhm_m2": 0.557, "percent_of_channels_reflected": 53.1, "program's_estimate_of_the_k_sum's_error_in_the_conductance_percent": 0.7}, "PBEsol": {"specific_resistance_fOhm_m2": 1.8, "conductance_per_fOhm_m2": 0.2881, "perfect_crystal's_ballistic_conductance_per_fOhm_m2": 0.597, "percent_of_channels_reflected": 51.8, "program's_estimate_of_the_k_sum's_error_in_the_conductance_percent": 0.7}, "LAK": {"specific_resistance_fOhm_m2": 2.19, "conductance_per_fOhm_m2": 0.2463, "perfect_crystal's_ballistic_conductance_per_fOhm_m2": 0.536, "percent_of_channels_reflected": 54.0, "program's_estimate_of_the_k_sum's_error_in_the_conductance_percent": 0.7}}, "range_across_methods_as_percent_of_their_mean": 19.7, "resistivity_that_one_such_boundary_across_a_line_every_10_nm_would_add_uOhm_cm": {"r²SCAN": 20.3, "PBEsol": 18.0, "LAK": 21.9}, "copper_calculated_likewise": {"boundary": "Σ5 (210)[001] symmetric tilt boundary", "specific_resistance_fOhm_m2": {"r²SCAN": 0.142, "PBEsol": 0.14, "LAK": 0.146}, "this_boundary's_over_that": {"r²SCAN": 14, "PBEsol": 13, "LAK": 15}}, "the_boundary": {"about": "In r²SCAN, for the clean boundary in the periodic bicrystal. A bond joins unlike atoms within 2.92 Å. An atom is disturbed if its neighbours lie, as a root mean square, over a tenth of the shortest bond from their places in either grain.", "lattice_constants_A": [5.386, 5.386, 5.386], "energy_J_m2": 0.637, "excess_volume_A3_per_A2": 0.15, "repeat's_area_A2": 35.5, "the_boundary's_plane_is": "a mirror", "disturbed_atoms_per_nm2": 42.2, "net_bonds_missing_per_nm2": 5.6, "shortest_distances_A": {"bicrystal": {"Ni–Ni": 2.53, "Ni–Si": 2.27, "Si–Si": 2.4}, "bulk": {"Ni–Ni": 3.81, "Ni–Si": 2.33, "Si–Si": 2.69}}}, "its_electrons": {"method": "r²SCAN", "percent_reflected_at_0.15_eV_below_the_Fermi_level_at_it_and_0.15_eV_above": [58, 53, 48], "least_and_most_Bader_charge_e": {"between_the_crystals": {"Si": [0.28, 0.58], "Ni": [-1.02, -0.75]}, "in_the_lower_crystal": {"Si": 0.5, "Ni": -1.0}}}, "structure": {"repeat_in_the_plane_A": [[3.8085, 0.0, 0.0], [0.0, 9.329, 0.0]], "lower_crystal": {"fills_the_heights_below_A": 2.823, "vectors_A": [[-3.8085, 0.0, 0.0], [0.0, -9.329, 0.0], [1.9043, -3.1097, 1.0994]], "atoms_A": [["Ni", 2.856, 7.774, 3.372], ["Si", 2.856, 8.552, 5.571], ["Si", 2.856, 10.106, 9.969]]}, "atoms_between_A": [["Si", 2.856, 0.783, 3.374], ["Si", 2.856, 5.451, 3.366], ["Ni", 2.856, 7.781, 3.387], ["Si", 0.952, 7.006, 4.482], ["Si", 0.952, 2.345, 4.464], ["Ni", 0.952, 4.677, 4.463], ["Si", 2.856, 3.907, 5.566], ["Si", 2.856, 8.569, 5.583], ["Ni", 2.856, 1.577, 5.562], ["Si", 0.952, 0.794, 6.656], ["Si", 0.952, 5.463, 6.656], ["Ni", 0.952, 7.788, 6.688], ["Si", 2.856, 2.36, 7.76], ["Ni", 2.856, 4.698, 7.757], ["Si", 2.856, 7.025, 7.802], ["Ni", 0.952, 1.574, 8.828], ["Si", 0.952, 3.917, 8.843], ["Si", 0.952, 8.588, 8.88], ["Si", 2.856, 5.474, 9.968], ["Si", 2.856, 0.843, 10.01], ["Ni", 2.856, 7.834, 10.011], ["Ni", 0.952, 4.691, 10.974], ["Si", 0.952, 2.345, 10.988], ["Si", 0.952, 7.02, 11.042], ["Si", 2.856, 8.58, 12.242], ["Si", 2.856, 4.002, 12.242], ["Ni", 2.856, 1.63, 12.242], ["Si", 0.952, 7.02, 13.442], ["Si", 0.952, 2.345, 13.496], ["Ni", 0.952, 4.691, 13.51], ["Ni", 2.856, 7.834, 14.473], ["Si", 2.856, 0.843, 14.474], ["Si", 2.856, 5.474, 14.516], ["Si", 0.952, 8.588, 15.604], ["Si", 0.952, 3.917, 15.641], ["Ni", 0.952, 1.574, 15.657], ["Si", 2.856, 7.025, 16.682], ["Ni", 2.856, 4.698, 16.727], ["Si", 2.856, 2.36, 16.725], ["Ni", 0.952, 7.788, 17.796], ["Si", 0.952, 5.463, 17.828], ["Si", 0.952, 0.794, 17.828], ["Si", 2.856, 8.569, 18.901], ["Si", 2.856, 3.907, 18.918], ["Ni", 2.856, 1.577, 18.922], ["Si", 0.952, 2.345, 20.02], ["Si", 0.952, 7.006, 20.002], ["Ni", 0.952, 4.677, 20.021], ["Si", 2.856, 5.451, 21.118], ["Si", 2.856, 0.783, 21.11], ["Ni", 2.856, 7.781, 21.097]], "upper_crystal": {"fills_the_heights_above_A": 21.661, "vectors_A": [[3.8085, 0.0, 0.0], [0.0, 9.329, 0.0], [-1.9043, 3.1097, 1.0994]], "atoms_A": [["Ni", 0.952, 1.555, 15.614], ["Si", 0.952, 0.777, 17.813], ["Si", 0.952, -0.777, 22.211]]}}, "run_times": ["r²SCAN relaxation between two leads, in our DFT code (87 atoms): 12 s on one H200.", "r²SCAN transmission in our DFT code (135 atoms): 158 s on one H200.", "PBEsol transmission in our DFT code (135 atoms): 92 s on one H200.", "LAK transmission in our DFT code (135 atoms): 186 s on one H200."]}